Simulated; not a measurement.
{"formula": "Tl3BBr6", "space_group": "Cmc2_1", "property": "relaxed structure and formation energy", "method": {"name": "r²SCAN+rVV10", "program": "our DFT code"}, "notes": ["A learned potential took the relaxation's first steps, and DFT finished it. No distortion of lower symmetry was looked for, except any that an order of spins or orbitals brings, so the crystal may be unstable against one.", "The values with spin–orbit coupling rest on a further run, with no atom moved. All the others leave it out. In our tests on six compounds, our DFT code and VASP differed by 0.01 eV per atom on average in the coupling's effect on the formation energy.", "The hull is built from a list of measured and predicted phases of these elements, in the same method. Most of those were relaxed by a learned potential and then loosely by DFT, which in a few left the potential's cell as it was.", "Without spin–orbit coupling, which lowers free atoms of Tl, Pb, Bi and Po, the cohesive energy is too high.", "A label such as Tl1 counts that element's sites, in the structure's order.", "Our list of phases has no other structure of this formula, so none was compared.", "Without spin–orbit coupling, the gap in r²SCAN+rVV10 of a halide of Tl or Pb is typically about 10% too narrow.", "With spin–orbit coupling a gap in r²SCAN+rVV10 is usually too narrow, so it needn't be nearer the real one than the gap without."], "caution": "Some of these results are doubtful; see the notes after them.", "values": {"formation_energy_eV_per_atom": -0.749, "energy_above_hull_meV_per_atom": 58, "cohesive_energy_eV_per_atom": 2.97, "band_gap_eV": 3.16, "gap_is_direct": false, "least_direct_gap_eV": 3.22, "density_g_per_cm3": 5.42, "volume_Å3_per_atom": 33.77, "magnetic_order": "none", "formation_energy_with_spin_orbit_eV_per_atom": -0.699, "band_gap_with_spin_orbit_eV": 2.93, "least_direct_gap_with_spin_orbit_eV": 3.01, "dimensions_of_bonding": 3, "is_polar": true, "nearest_neighbours_Å": {"B–Br": 2.01, "Tl–Br": 2.98}, "neighbours": {"Tl1": "7 Br at 3.16 to 3.70 Å", "Tl2": "5 Br at 2.98 to 3.50 Å and 1 Tl at 3.74 Å [2 more Br at 3.78 to 3.80 Å]", "B": "4 Br (1 at 2.01, 2 at 2.03 and 1 at 2.04 Å)", "Br1": "1 B at 2.01 Å and 1 Tl at 3.51 Å (B–Br–Tl 152°)", "Br2": "1 B at 2.04 Å and 2 Tl at 3.39 Å", "Br3": "1 B at 2.03 Å and 3 Tl (1 at 3.39, 1 at 3.50 and 1 at 3.70 Å)", "Br4": "4 Tl at 2.98 to 3.23 Å"}, "lowest_mixture_of_other_formulas": [{"formula": "TlBBr4", "space_group": "P2_1/c", "share_of_atoms": 0.6, "formation_energy_eV_per_atom": -0.708, "structure_is_by_analogy": true}, {"formula": "TlBr", "space_group": "Pm-3m", "share_of_atoms": 0.4, "formation_energy_eV_per_atom": -0.954, "structure_is_from": "the Materials Project"}], "energy_above_that_mixture_meV_per_atom": 58}, "structure": {"cell": {"a": 10.984, "b": 15.825, "c": 7.772}, "sites": [["Tl", "4a", 0, 0.1062, 0], ["Tl", "8b", 0.1704, 0.4023, 0.0181], ["B", "4a", 0, 0.2943, 0.5742], ["Br", "4a", 0, 0.26, 0.3258], ["Br", "4a", 0, 0.4229, 0.595], ["Br", "8b", 0.152, 0.2502, 0.6921], ["Br", "8b", 0.1727, 0.0056, 0.267]], "relaxed_in": "r²SCAN+rVV10", "before_relaxation": {"source": "a calculated one from the Alexandria database", "space_group": "Cmc2_1", "cell": {"a": 12.599, "b": 15.869, "c": 8.045}, "sites": [["Tl", "4a", 0, 0.0981, 0], ["Tl", "8b", 0.1979, 0.4051, 0.0308], ["B", "4a", 0, 0.3154, 0.5999], ["Br", "4a", 0, 0.3095, 0.349], ["Br", "4a", 0, 0.4388, 0.6778], ["Br", "8b", 0.1322, 0.2583, 0.6932], ["Br", "8b", 0.1598, 0.0103, 0.2723]]}}, "notes_on_the_results": {"notes": ["The crystal's relaxation moved far from the starting structure.", "Through its 7 Br, Tl1 shares edges with 6 Tl and 1 B, and corners with 4 Tl and 1 B. Through its 5 Br, Tl2 shares edges with 2 Tl, and corners with 7 Tl (Tl–Br–Tl 67 to 138°) and 3 B. Through its 4 Br, B shares an edge with 1 Tl, and corners with 7 Tl.", "The crystal's strongest bonds, judged by their lengths, formed chains before its relaxation, and now form a three-dimensional network. A bond that joins them, Tl–Br, has shortened from 3.71 to 3.39 Å.", "The formation energy is relative to hcp Tl, α-rhombohedral B and solid Br₂.", "No moments survive from a start with parallel spins.", "The band gap is indirect, from a point near k = (0, 0.23, 0.25) to the zone-boundary point k = (0, 1, 0). The least direct gap lies at the zone-boundary point k = (0, 1, 0). Here k is in the reciprocal axes of the conventional cell."], "on_the_method": {"known_error": "On compounds with a large volume per atom in our tests, it missed measured formation enthalpies by 0.06 eV per atom and volumes by 1.7% on average. Its competing phases and elements may have used any of our builds. Put on one zero, their energies agreed within 0.13 meV per atom in nine of ten, but about one magnetic run in fifty ended in another state."}}, "run_times": {"relaxation_and_ground_state": ["The learned potential PET-MAD, first guess at the structure, which DFT may not use (20 atoms): 15 s on 4 vCPUs (AMD EPYC).", "Our DFT code, r²SCAN+rVV10 single point (20 atoms, 16 k-points, spin-polarised): 11 s on 16 vCPUs (Intel Xeon).", "Our DFT code, r²SCAN+rVV10 single point (20 atoms, 8 k-points): 21 s on 4 vCPUs (Intel Xeon).", "Our DFT code, r²SCAN+rVV10 relaxation, 3 runs (20 atoms): from 13 s (16 k-points, 2 steps) to 27 s (16 k-points, 11 steps) on 16 vCPUs (Intel Xeon), summing to 59 s.", "Our DFT code, r²SCAN+rVV10 single point with band energies, 3 runs (20 atoms, 16 k-points): from 17 s (bands at 29 k-points) to 26 s (bands at 47 k-points) on 16 vCPUs (Intel Xeon), summing to 62 s.", "Our DFT code, r²SCAN+rVV10+SOC single point with band energies, 2 runs (20 atoms, 8 k-points): 39 s (bands at 11 k-points) and 46 s (with a search for the band edges over many further k-points) on 16 vCPUs (Intel Xeon).", "Together these used 60 vCPU-minutes."]}}